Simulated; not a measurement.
{"formula": "BaMg9Au3", "space_group": "C2/m", "property": "Bader charges", "method": {"name": "r²SCAN, with Bader's analysis of an all-electron density by linearised augmented plane waves (LAPW), on the structure that was relaxed by PAW", "program": "The DFT code, after a first analysis in the DFT code", "known_error": "LAPW is used since a first analysis by PAW showed a very flat density between the atoms. There a small change of the density can create, remove or multiply the electrons outside the atoms, and the DFT code warns that even a small error or strain can change an atom's charge by over 1 e. We give no figure for LAPW's own error, and these values are for one functional, one volume and one k-mesh, and for its default basis. A larger basis can still change or remove a faint maximum."}, "notes": ["Sites are numbered by element in the order of the structure's list, and are given only where an element's atoms differ by 0.05 e or more.", "A Bader charge is not an oxidation state: in a salt it's usually smaller, and in an alloy it also counts how the atoms share the space.", "Our own script averages the atoms' charges, and gives any maximum of the density on a bond between two like atoms of a non-metal or metalloid to those atoms.", "Electrons between the atoms, as in an electride, count as an atom's unless the density has a maximum there.", "The values leave out spin–orbit coupling."], "structure": {"cell": {"a": 5.645, "b": 14.567, "c": 7.373, "beta": 109.02}, "sites": [["Ba", "2a", 0, 0, 0], ["Mg", "2c", 0, 0, 0.5], ["Mg", "8j", 0.0905, 0.386, 0.2216], ["Mg", "8j", 0.1504, 0.1812, 0.3379], ["Au", "2d", 0, 0.5, 0.5], ["Au", "4e", 0.25, 0.25, 0]], "relaxed_in": "r²SCAN", "starting_structure": "a calculated one from the Alexandria database"}, "values": {"mean_charges_e": {"Ba": 0.98, "Mg": 1.03, "Au": -3.29}, "charges_of_unlike_sites_e": {"Mg1": 0.87, "Mg2": 1.11, "Mg3": 0.98, "Au1": -4.37, "Au2": -2.74}, "mean_basin_volumes_Å3": {"Ba": 29.0, "Mg": 12.2, "Au": 47.8}, "electrons_outside_the_atoms_per_formula_unit": 0.35}, "ground_state": {"method": "r²SCAN", "program": "dft", "energy_above_hull_meV_per_atom": 86, "magnetic_order": "none"}, "notes_on_the_results": {"notes": ["The density has maxima away from the nuclei, whose 0.35 electrons per formula unit belong to no atom.", "Those maxima are faint: on the way to a nearby nucleus the density falls by at most 0.078%. The charges of a formula unit's atoms add up to the electrons outside the atoms, and so depend on them too.", "No other run in this record confirms LAPW's figures."]}, "run_times": {"this_property": ["r²SCAN single point with Bader charges (13 atoms, 375 k-points): 39 s on 16 vCPUs (AMD EPYC).", "r²SCAN all-electron LAPW single point with Bader charges (13 atoms, 375 k-points): 17 min on 4 vCPUs (Intel Xeon).", "Together these used 77 vCPU-minutes."]}}